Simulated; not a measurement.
{"series": "Loss of a proton from Au(I) with 1 × sulfate, at a net charge of q", "what_changes": "the net charge q, by protons", "about": "These values are gathered from the members' own records, and the series may have further members that aren't given here. A pair of members is compared in the methods that have both. The methods disagree on it if two put it in opposite orders, each by more than any stated margin, and it's otherwise too close to tell if one is within that margin. Signs are counted likewise. A percentage is null where the mean size is within the margin. Agreement between methods doesn't show that they're right.", "quantities": [{"quantity": "pKa, with 12 outer waters", "methods_and_checks": ["Single points in def2-TZVPD and SMD water, with any CCSD(T) in a local approximation (DLPNO) and near its basis limit, on B3LYP-D4's structures and vibrations of the lowest forms that a learned potential proposed, at 25 °C. Any CCSD(T) has ωB97M-V's outer waters. All methods share their arrangements, which scatter by about 6 kJ/mol a solute, so small differences between members may be chance. Against 183 pKa values of complexes and oxoacids that were measured, or follow from measured constants, ωB97M-V's values with 12 outer waters were 1.6 powers of ten off on average (26% of their mean size), with a mean error of −0.3. The other methods' average misses were: PBE0-D3(BJ) 2.2, r²SCAN-D4 2.6, CCSD(T) 2.1 (on 81). Between like-charged cases that differ only in the ion or the ligand, the 1548 changes were off by 55% of their measured mean size, and 90% of the 1221 of a power of ten or more had the right sign. Within one oxidation state, the 563 changes were off by 80% of their measured mean size, and 85% of the 362 of a power of ten or more had the right sign. The check of ωB97M-V, whose marks were 2 powers of ten, 50% and 85%, was missed. "], "members": [{"member": "q = 0", "note": "[Au(HSO₄)(H₂O)] ⇌ [Au(SO₄)(H₂O)]⁻ + H⁺. Its record lists a doubt.", "ωB97M-V": -3.2, "PBE0-D3(BJ)": -2.8, "r²SCAN-D4": -3.7, "CCSD(T)": -3.6}, {"member": "q = −1", "note": "[Au(SO₄)(H₂O)]⁻ ⇌ [Au(SO₄)(OH)]²⁻ + H⁺.", "ωB97M-V": 9.8, "PBE0-D3(BJ)": 7.5, "r²SCAN-D4": 8.0, "CCSD(T)": 10.0}], "agreement": {"margin": 0.5, "all methods": {"on_each_member's_sign": {"agree": 2, "disagree": 0}, "on_each_pair's_order": {"agree": 1, "disagree": 0}}, "PBE0-D3(BJ) against ωB97M-V": {"on_each_member's_sign": {"agree": 2, "disagree": 0}, "on_each_pair's_order": {"agree": 1, "disagree": 0}, "mean_difference": -0.95, "mean_absolute_difference_as_percent_of_the_mean_size": 20.8, "mean_absolute_difference_in_changes_between_members_as_percent_of_their_mean_size": 20.8}, "r²SCAN-D4 against ωB97M-V": {"on_each_member's_sign": {"agree": 2, "disagree": 0}, "on_each_pair's_order": {"agree": 1, "disagree": 0}, "mean_difference": -1.15, "mean_absolute_difference_as_percent_of_the_mean_size": 17.7, "mean_absolute_difference_in_changes_between_members_as_percent_of_their_mean_size": 10.0}, "CCSD(T) against ωB97M-V": {"on_each_member's_sign": {"agree": 2, "disagree": 0}, "on_each_pair's_order": {"agree": 1, "disagree": 0}, "mean_difference": -0.1, "mean_absolute_difference_as_percent_of_the_mean_size": 4.6, "mean_absolute_difference_in_changes_between_members_as_percent_of_their_mean_size": 4.6}}}, {"quantity": "pKa, with no outer waters", "methods_and_checks": ["Single points in def2-TZVPD and SMD water, with any CCSD(T) in a local approximation (DLPNO) and near its basis limit, on B3LYP-D4's structures and vibrations of the lowest forms that a learned potential proposed, at 25 °C. Each species' form was chosen by ωB97M-V, allowing for outer waters, and so needn't be its lowest without them, or in another method. Against 184 pKa values of complexes and oxoacids that were measured, or follow from measured constants, ωB97M-V's values with no outer waters were 3.7 powers of ten off on average (61% of their mean size), with a mean error of −1.6. The other methods' average misses were: PBE0-D3(BJ) 3.7, r²SCAN-D4 3.6, LC-ωPBE-D3(BJ) 3.8, CCSD(T) 4.3 (on 98). Between like-charged cases that differ only in the ion or the ligand, the 1583 changes were off by 91% of their measured mean size, and 87% of the 1256 of a power of ten or more had the right sign. Within one oxidation state, the 564 changes were off by 118% of their measured mean size, and 85% of the 363 of a power of ten or more had the right sign. The check of ωB97M-V, whose marks were 2 powers of ten, 50% and 85%, was missed. "], "members": [{"member": "q = 0", "note": "[Au(HSO₄)(H₂O)] ⇌ [Au(SO₄)(H₂O)]⁻ + H⁺. Its record lists a doubt.", "ωB97M-V": -3.3, "PBE0-D3(BJ)": -0.9, "r²SCAN-D4": -2.3, "LC-ωPBE-D3(BJ)": -0.8, "CCSD(T)": -2.0}, {"member": "q = −1", "note": "[Au(SO₄)(H₂O)]⁻ ⇌ [Au(SO₄)(OH)]²⁻ + H⁺.", "ωB97M-V": 4.1, "PBE0-D3(BJ)": 5.7, "r²SCAN-D4": 4.0, "LC-ωPBE-D3(BJ)": 6.6, "CCSD(T)": 6.0}], "agreement": {"margin": 0.5, "all methods": {"on_each_member's_sign": {"agree": 2, "disagree": 0}, "on_each_pair's_order": {"agree": 1, "disagree": 0}}, "PBE0-D3(BJ) against ωB97M-V": {"on_each_member's_sign": {"agree": 2, "disagree": 0}, "on_each_pair's_order": {"agree": 1, "disagree": 0}, "mean_difference": 2.0, "mean_absolute_difference_as_percent_of_the_mean_size": 54.1, "mean_absolute_difference_in_changes_between_members_as_percent_of_their_mean_size": 10.8}, "r²SCAN-D4 against ωB97M-V": {"on_each_member's_sign": {"agree": 2, "disagree": 0}, "on_each_pair's_order": {"agree": 1, "disagree": 0}, "mean_difference": 0.45, "mean_absolute_difference_as_percent_of_the_mean_size": 14.9, "mean_absolute_difference_in_changes_between_members_as_percent_of_their_mean_size": 14.9}, "LC-ωPBE-D3(BJ) against ωB97M-V": {"on_each_member's_sign": {"agree": 2, "disagree": 0}, "on_each_pair's_order": {"agree": 1, "disagree": 0}, "mean_difference": 2.5, "mean_absolute_difference_as_percent_of_the_mean_size": 67.6, "mean_absolute_difference_in_changes_between_members_as_percent_of_their_mean_size": 0.0}, "CCSD(T) against ωB97M-V": {"on_each_member's_sign": {"agree": 2, "disagree": 0}, "on_each_pair's_order": {"agree": 1, "disagree": 0}, "mean_difference": 1.6, "mean_absolute_difference_as_percent_of_the_mean_size": 43.2, "mean_absolute_difference_in_changes_between_members_as_percent_of_their_mean_size": 8.1}}}]}